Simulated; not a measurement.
{"formula": "Ca2BiZrO6", "space_group": "R3", "property": "orbital make-up of the electronic states", "method": {"name": "r²SCAN, with Löwdin's projections of the states", "program": "our DFT code", "known_error": "In our tests on 61 crystals, our DFT code and VASP agreed within 0.05 eV on a centre and 1 point on a share nine times in ten, but another choice of orbitals often changes a share by 10 to 60% of itself, and typically moves a centre by 0.1 eV, or by 0.3 for an early metal's d and 0.7 for a metal's p."}, "notes": ["Our DFT code projects the states on free atoms' orbitals, made orthogonal by Löwdin's method, and our own script averages over energy, so counts and shares are approximate.", "A shell's centre is the mean energy of the middle 80% of its filled states, over all its element's atoms, and its marks are the means around their 10% and 90% points. Its count includes its share of the bonds, so a formally empty shell has one too.", "What a shell has below the lowest energy that is counted, as in the 2s bands of N, O and F, is left out, so its count can be short.", "Energies are from the valence-band top, and states are counted down to −12 eV, or −17 for Bi 6s. A shell may have gaps between its marks, so its centre is a mean and needn't be a level. Weight in a distant band can pull a mark far out, and the centre too.", "The shares of the highest filled and the lowest empty state are means over any states that are degenerate with them. Those within 0.3 eV can differ, since a flatter band nearby can outweigh that state.", "The rest of the states lies in shells that aren't named, such as most elements' outer s, or in no orbital, as between the atoms. Most metals' empty p shells aren't projected on, so their neighbours' counts and shares take in part of that weight.", "The empty d shell of Ca is projected on for the shares, and not for the counts.", "The d shell of Ca is wide enough to take in part of the neighbours' states, so its weight in the filled states can be too high.", "These states are calculated without spin–orbit coupling, which would split Bi 6p.", "The remaining notes are on the crystal's structure and ground state.", "r²SCAN can choose the wrong magnetic order, or give one to a crystal that really has none."], "caution": "The crystal's structure or ground state is in some doubt; see the notes after the results.", "values": {"filled_shells": {"Bi 6s": {"electrons_per_atom": 1.5, "centre_eV": -8.86, "lower_mark_eV": -10.0, "upper_mark_eV": -0.4}, "Bi 6p": {"electrons_per_atom": 1.2, "centre_eV": -4.81, "lower_mark_eV": -5.3, "upper_mark_eV": -3.3}, "Zr 4d": {"electrons_per_atom": 1.8, "centre_eV": -3.88, "lower_mark_eV": -5.2, "upper_mark_eV": -2.4}, "O 2p": {"electrons_per_atom": 5.1, "centre_eV": -2.93, "lower_mark_eV": -4.8, "upper_mark_eV": -1.8}}, "shares_within_0.3_eV_of_the_valence_band_top_percent": {"O 2p": 63, "Bi 6s": 23, "Zr 4d": 6, "Ca 3d": 2, "the rest": 5}, "shares_within_0.3_eV_of_the_conduction_band_bottom_percent": {"O 2p": 62, "Bi 6s": 24, "Zr 4d": 6, "Ca 3d": 2, "the rest": 6}, "shares_of_the_highest_filled_state_percent": {"O 2p": 67, "Bi 6s": 21, "Zr 4d": 3, "Ca 3d": 1, "the rest": 8}, "shares_of_the_lowest_empty_state_percent": {"O 2p": 60, "Bi 6s": 25, "Zr 4d": 9, "Ca 3d": 2, "Bi 6p": 1, "the rest": 5}}, "structure": {"cell": {"a": 5.75, "c": 14.775}, "sites": [["Ca", "3a", 0, 0, 0], ["Ca", "3a", 0, 0, 0.4982], ["Bi", "3a", 0, 0, 0.2203], ["Zr", "3a", 0, 0, 0.7187], ["O", "9b", 0.0596, 0.7178, 0.7833], ["O", "9b", 0.0677, 0.3693, 0.2874]], "relaxed_in": "r²SCAN", "starting_structure": "a calculated one from the Alexandria database"}, "ground_state": {"method": "r²SCAN", "program": "our DFT code", "energy_above_hull_meV_per_atom": 67, "magnetic_order": "antiferromagnetic"}, "notes_on_the_results": {"notes": ["The remaining notes are on the crystal's structure and ground state.", "Each spin is spread over several atoms or lies between them. The spin density's absolute value adds up to 0.93 μB per formula unit, and the moments within atomic spheres, without their signs, to 0.72. The state that counts as parallel spins has a net moment of 0.92 μB per formula unit.", "In r²SCAN, a gap as narrow as this crystal's is often half the real one, or less.", "By the formula's charges, its Bi has a partly filled s shell, so in the real crystal those ions may split into two valences, and have no moments. In our tests the lowest forms of BaBiO₃, SrBiO₃ and BiO₂ had two Bi sites and no moments."]}, "run_times": {"this_property": ["Our DFT code, r²SCAN single point with density of states, 2 runs (20 atoms, 6×6×6 k-mesh, 11×11×11 k-mesh for the density of states, spin-polarised): 4.5 to 8.2 min each on 16 vCPUs (Intel Xeon).", "Of these, the runs added for the analysis of the shells (methods run: r²SCAN) used 71 vCPU-minutes.", "A calculation may also rest on runs that weren't added for it."]}}